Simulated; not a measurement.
{"fragment": "Ti(N(CH3)2)2(NH2)Cp", "formula": "TiC9H19N3", "abbreviations": {"Cp": "cyclopentadienyl, C5H5"}, "face": "TiN(100)", "about": "Part of a network of reactions for the thermal atomic layer deposition of TiN on itself. The slab was cut from the crystal at rev-vdW-DF2's lattice (a = 4.230 Å), and is 6.4 Å thick, with its lowest 50% of atoms held and N and Ti outermost. In rev-vdW-DF2 it had the lowest surface energy of 6 endings with the film's own formula, of 6 low-index faces that aren't polar, each in its smallest cell. In rev-vdW-DF2's tests of this slab with Cl, CO and an adatom, a finer k-mesh than the energies' moved an energy of adsorption by up to 0.03 eV (1.4%), a wider cell (where the site was the same) by 0.010 eV (0.5%), and more held layers by 0.12 eV (6.2%), where the percentages are of those energies' mean size. Its low work function can bring the program's warning of density in the vacuum, but 7.5 Å more vacuum moved the energies of NH₃, NH₂ and Br by under 0.001 eV (0.1% of their binding). Vibrations are taken on a rigid slab, so by the reduced mass the stretch of a bond to one of its N, other than H's, can be a quarter or more too low.", "method": "Plane-wave PAW DFT. rev-vdW-DF2 made the structures and vibrations, from starts that learned potentials proposed, and r²SCAN+rVV10, optB88-vdW and RPBE are single points on those structures. optB88-vdW is close kin to rev-vdW-DF2, so their agreement shows little, and RPBE has no dispersion, so it binds large fragments too weakly. A star marks what is adsorbed. Each fragment is alone in its cell on a clean face, where a film that grows is crowded and rough. Energies are electronic, with no zero-point energy unless they say so. The slab is Ti60N60, with its lowest 60 atoms held, in a cell of 1.34 nm² by 25 Å, with a dipole correction. Its k-mesh is 2×2 shifted for structures and 2×2 shifted for energies, which are extrapolated from a Gaussian smearing of 0.2 eV. Each energy had a search for lower electronic states. rev-vdW-DF2's also tested for a magnet, and the other methods have spin only where it found one. Free molecules and solids were relaxed in rev-vdW-DF2 too, in cells and meshes of their own, and each method has one cutoff for them and the slab. Atoms count as bonded within 1.22 times the sum of their covalent radii plus 0.1 Å, and hollows of different stacking aren't told apart. Wavenumbers are with the slab held still, so by the reduced mass the stretch of a bond to one of its atoms is too low, by up to about half where that atom is much the lighter.", "search": "The learned potential PET-MAD relaxed 112 starts, which were made by docking it at random sites. It then tried 96 changes to the lowest. Another learned potential relaxed 144 more starts. DFT relaxed 4 of the proposed structures.", "known_errors": ["Against 9 binding energies of H, O and small molecules on Ru, Rh and Ir, derived from measurements, the mean absolute error was 0.33 eV (29% of the mean size) in rev-vdW-DF2, 0.49 (43%) in r²SCAN+rVV10, 0.33 (29%) in optB88-vdW and 0.29 (25%) in RPBE. In rev-vdW-DF2, all of them were too strong. RPBE's error is mostly that of NH₃ and two alkanes, which it binds too weakly or not at all. In rev-vdW-DF2, 7 differences between them of over 0.2 eV (0.61 on average) were 25% off, and 100% had the right sign. So rev-vdW-DF2 missed our pass mark (0.2 eV and 25%, with differences under 50% off and 85% right in sign). Trends between faces are barely tested. No measured case had a halogen, a precursor or a large ligand, or was on Mo or a compound.", "In all 26 whole reactions that were checked against tabulated enthalpies (of metal halides, carbonyls and RuO₄), all four methods put the way from the gaseous precursor to the film too far uphill, by a mean 1.6 to 1.9 eV a molecule (47% to 57% of the mean size). Their spread doesn't show this error, and how it's shared among the steps is unknown.", "A random 75 early fragments were searched again, about three times as hard and from another seed. In rev-vdW-DF2 that found a state over 0.1 eV lower (3% of a mean formation energy) in 6 of them, by at most 0.8 eV. The larger ones among them had had about 50 to 65 starts on PET-MAD, where later ones have 112."], "first_starts_that_became_something_else_on_PET-MAD": {"Ti(N(CH3)2)(NH2)(Cp)* + N(CH3)2*": 9, "Ti(N(CH3)2)2(Cp)* + NH2*": 1}, "formation_energy_eV": {"reaction": "Ti(solid) + 9 CH4(g) + 3 NH3(g) → Ti(N(CH3)2)2(NH2)(Cp)* + 13 H2(g)", "rev-vdW-DF2": 5.28, "r²SCAN+rVV10": 5.82, "optB88-vdW": 4.72, "RPBE": 10.07, "range": "5.35 eV, 83% of their mean size (1.10 eV without RPBE)", "signs": "agree"}, "in_rev-vdW-DF2": {"bonded": "Ti to 1 N and 4 Ti; N to 1 Ti (×3)", "bonds_to_the_slab_Å": {"Ti1–N(s)": [1.97], "Ti1–Ti(s)": [2.92, 2.99, 2.99, 3.0], "N6–Ti(s)": [2.19], "N15–Ti(s)": [2.19], "N30–Ti(s)": [2.19]}, "own_bonds_Å": {"Ti1–N6": 2.28, "C2–N6": 1.47, "N6–C7": 1.47, "Ti1–N15": 2.19, "C11–N15": 1.47, "N15–C16": 1.47, "Ti1–C20": 2.57, "C20–C22": 1.44, "C22–C24": 1.4, "C24–C26": 1.41, "Ti1–C28": 2.39, "C20–C28": 1.46, "C26–C28": 1.41, "Ti1–N30": 2.06}, "bader_charge_e": -0.71, "bader_charges_e": {"Ti1": 1.75, "C2": 0.3, "N6": -1.14, "C7": 0.31, "C11": 0.3, "N15": -1.15, "C16": 0.31, "C20": -0.31, "C22": -0.08, "C24": -0.05, "C26": -0.04, "C28": -0.23, "N30": -1.25}, "work_function_eV": {"clean": 3.18, "with_it": 3.31}, "d_band_centre_of_the_bonded_atoms_when_clean_eV": 0.79, "largest_move_of_a_slab_atom_Å": 0.19, "wavenumbers_cm-1": "65 79 92 102 133 138 145 162 168 175 187 208 228 235 255 261 268 273 276 295 307 328 344 362 379 429 436 492 493 518 545 582 586 595 623 648 688 724 791 817 830 871 898 913 974 992 1009 1017 1046 1054 1061 1061 1078 1087 1107 1110 1111 1182 1192 1217 1297 1349 1361 1365 1391 1395 1404 1416 1418 1434 1436 1440 1445 1449 1460 1476 1524 2779 2817 2824 2838 2869 2884 2885 2920 3008 3028 3029 3058 3063 3070 3084 3106 3124 3400 3470", "poses_and_their_eV_above_it_on_the_structures_mesh": [["Ti to 1 N and 4 Ti; N to 1 Ti (×3)", 0.0], ["Ti to 1 N and 4 Ti; N to 1 Ti (×3)", 0.07]], "structure_Å": "Ti1 0.00 0.00 2.04; C2 -2.46 -2.11 2.78; H3 -2.89 -3.10 2.50; H4 -2.45 -2.07 3.89; H5 -3.13 -1.33 2.42; N6 -1.10 -1.99 2.22; C7 -0.39 -3.14 2.79; H8 0.59 -3.30 2.32; H9 -0.97 -4.08 2.63; H10 -0.26 -3.05 3.89; C11 0.59 3.03 2.72; H12 -0.45 3.11 2.41; H13 1.15 3.93 2.36; H14 0.63 3.06 3.82; N15 1.22 1.81 2.20; C16 2.58 1.81 2.77; H17 3.07 2.79 2.58; H18 2.55 1.68 3.87; H19 3.22 1.04 2.33; C20 -2.24 1.10 2.65; H21 -2.87 0.42 2.07; C22 -2.70 2.43 2.95; H23 -3.39 3.00 2.33; C24 -2.21 2.81 4.20; H25 -2.36 3.78 4.67; C26 -1.44 1.75 4.72; H27 -0.92 1.75 5.68; C28 -1.46 0.68 3.81; H29 -1.22 -0.34 4.08; N30 1.75 -1.07 2.21; H31 2.55 -0.58 2.62; H32 1.72 -1.99 2.66; Ti(s) -1.87 1.08 -0.04; Ti(s) 1.12 1.78 0.01; Ti(s) -1.11 -1.91 0.03; Ti(s) 1.86 -1.18 0.02; N(s) -0.01 -0.05 0.08"}, "doubts": ["Some of these results are doubtful; see the notes after them."], "notes_on_the_results": {"doubts": ["In DFT 1 of its 4 starts didn't stay whole, and the lowest of those became Ti(N(CH3)2)(NH2)(Cp)* + N(CH3)2*, so this minimum may be a high and short-lived one, whose energy is no guide to how strongly the face binds it."]}, "run_times": ["a search for a fragment's poses with the learned potential PET-MAD (152 atoms): 1,350 s on 16 vCPUs (Intel Xeon).", "relaxations with a learned potential, and not DFT (152 atoms): 42 s on one shared H100.", "rev-vdW-DF2 relaxation of a slab, 5 runs (120 to 152 atoms): 53 to 1,516 s each on 16 vCPUs (AMD EPYC, Intel Xeon).", "rev-vdW-DF2 single point on a slab, with a search for lower electronic states, 3 runs (120 to 152 atoms): 85 to 949 s each on 16 vCPUs (AMD EPYC, Intel Xeon).", "r²SCAN+rVV10 single point on a slab, with a search for lower electronic states, 2 runs (120 to 152 atoms): 244 to 297 s each on 16 vCPUs (Intel Xeon).", "optB88-vdW single point on a slab, with a search for lower electronic states, 2 runs (120 to 152 atoms): 63 to 130 s each on 16 vCPUs (AMD EPYC, Intel Xeon).", "RPBE single point on a slab, with a search for lower electronic states, 2 runs (120 to 152 atoms): 45 to 67 s each on 16 vCPUs (AMD EPYC, Intel Xeon).", "rev-vdW-DF2 force constants of an adsorbate by finite differences in the DFT code, 6 runs (152 atoms): 743 to 1,757 s each on 16 vCPUs (AMD EPYC, Intel Xeon)."]}